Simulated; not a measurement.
{"formula": "MoCrNiRu", "space_group": "Pmmm", "property": "Mössbauer parameters", "of": {"nucleus": "99Ru"}, "method": {"name": "r²SCAN", "program": "dft", "known_error": "In our tests its isomer shifts missed 11 measured ones by 0.06 mm/s on average, of a range of 1.9."}, "notes": ["The parameters are for atoms at rest. Velocities are for the γ ray of 89.4 keV. The coupling is eQVzz, for the excited level's tabulated quadrupole moment Q of +231 mb (Stone, IAEA, INDC(NDS)-0833, 2021).", "The hyperfine field rests on the calculated magnetic order, leaves out its orbital and dipolar parts, which can be as large, and isn't given as a value. In our tests on two oxides, with parallel spins, it was 0.9 and 2.9 times the measured one.", "The isomer shift is against Ru metal, from the density at the nucleus by a straight line that is fitted to the measured shifts of 11 sites. Four of those are complex ions, which we calculated in salts of our own choice. We haven't compared this nucleus's calculated couplings with measured ones.", "The gradients are those of the magnetic state, whose order, uneven filling of the orbitals or slight distortion can give a site a gradient or an asymmetry that the structure's symmetry forbids.", "The remaining notes are on the crystal's structure and ground state.", "r²SCAN puts the magnetic metals Cr, Fe and Co too low in energy beside many of their compounds, so one that has been made can seem unstable, most of all where that element is among its competing phases.", "r²SCAN can give a metal moments that are too large, or that the real one lacks, and can choose the wrong order."], "values": {"sites": {"Ru": {"isomer_shift_mm_per_s": 0.13, "quadrupole_coupling_mm_per_s": -0.2, "Vzz_1e21_V_per_m2": -2.57, "asymmetry": 0.16, "Vzz_axis": "along a", "contact_hyperfine_field_T": null}}}, "structure": {"cell": {"a": 3.784, "b": 3.668, "c": 3.723}, "sites": [["Mo", "1a", 0, 0, 0], ["Cr", "1f", 0.5, 0.5, 0], ["Ni", "1d", 0.5, 0, 0.5], ["Ru", "1g", 0, 0.5, 0.5]], "relaxed_in": "r²SCAN", "starting_structure": "a calculated one from the Alexandria database"}, "ground_state": {"method": "r²SCAN", "program": "dft", "energy_above_hull_meV_per_atom": 109, "magnetic_order": "antiferromagnetic"}, "notes_on_the_results": {"notes": ["At Ru the calculation gives a contact hyperfine field of zero.", "By Löwdin's projections, Ru's d orbitals hold 7.34 electrons, and dxy + dx²−y² − (dxz + dyz)/2 − dz² is −0.06, with z along the axis of Vzz. These counts move charge from anions to cations, so they compare only between sites with like neighbours, and to about 0.03 electron. A positive imbalance makes Vzz more positive, but uneven p orbitals, which aren't counted, often outweigh it."]}, "run_times": {"this_property": ["r²SCAN single point with electric field gradients, 2 runs (8 atoms, spin-polarised): 34 s (12×12×12 k-mesh) and 64 s (16×16×16 k-mesh) on 16 vCPUs (AMD EPYC).", "r²SCAN single point (8 atoms, 2,025 k-points, spin-polarised): 46 s on 16 vCPUs (AMD EPYC).", "Together these used 38 vCPU-minutes."]}}